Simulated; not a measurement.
{"formula": "ZnBeTe2", "space_group": "I-42d", "property": "Seebeck coefficient against doping and temperature", "of": {"carriers": "holes"}, "method": {"name": "Boltzmann equation at a constant relaxation time, on HSE06's bands with spin–orbit coupling, as our own script fitted them to its levels and r²SCAN's", "program": "The DFT code and BoltzTraP2 26.3.1", "known_error": "In our only tests with gaps over 1 eV in r²SCAN, on three oxides and TiCoSb, whose gaps reach 2.2 eV, it fell short of all 14 measured coefficients, typically by a third."}, "notes": ["BoltzTraP2 interpolated the bands from 231 k-points that symmetry leaves distinct, and misses further points near the edges by about 3 meV.", "Each mass is that of one parabolic band with as many holes and the same conductivity or Seebeck coefficient.", "The values without an axis are for grains of all orientations side by side.", "While one sign of carrier conducts, the coefficient depends on how the relaxation time changes with energy, and not on its length. The second set of values has scattering in proportion to the density of states, which in doped crystals missed measurements by more, nearly always falling short, and sometimes had the wrong sign.", "The highest power factor is sought among the dopings of 10¹⁷ to 10²¹ per cm³ that give the coefficient the carriers' own sign, and leave the Fermi level within 0.5 eV of the gap.", "Doping only moves the Fermi level in the static crystal's bands, which is crude at 10²¹ per cm³. Phonon drag and polarons are left out, and whether the crystal can be so doped or so heated isn't calculated.", "The remaining notes are on the crystal's structure and ground state.", "The gap in r²SCAN+rVV10 is typically 20 to 30% too narrow, by our tests.", "With spin–orbit coupling a gap in r²SCAN+rVV10 is usually too narrow, so it needn't be nearer the real one than the gap without."], "structure": {"cell": {"a": 5.872, "c": 11.636}, "sites": [["Zn", "4a", 0, 0, 0], ["Be", "4b", 0, 0, 0.5], ["Te", "8d", 0.276, 0.25, 0.125]], "relaxed_in": "r²SCAN+rVV10", "starting_structure": "a calculated one from the Alexandria database"}, "values": {"net_doping_per_cm3": [1e+18, 1e+19, 1e+20, 1e+21], "seebeck_coefficient_microvolt_per_K": {"300 K": [445, 252, 93, 28], "600 K": [540, 344, 163, 56], "900 K": [600, 402, 215, 82]}, "seebeck_coefficient_with_scattering_by_density_of_states_microvolt_per_K": {"300 K": [392, 202, 57, 9], "600 K": [482, 286, 111, 19], "900 K": [536, 339, 153, 32]}, "seebeck_coefficient_by_axis_microvolt_per_K": {"a": {"300 K": [446, 252, 93, 28], "600 K": [540, 344, 163, 56], "900 K": [600, 402, 215, 82]}, "c": {"300 K": [444, 251, 94, 28], "600 K": [540, 343, 163, 55], "900 K": [599, 402, 215, 82]}}, "conductivity_over_relaxation_time_1e18_per_ohm_m_s": {"300 K": [0.066, 0.66, 6.2, 47], "600 K": [0.062, 0.61, 5.9, 46], "900 K": [0.057, 0.57, 5.5, 45]}, "conductivity_over_relaxation_time_by_axis_1e18_per_ohm_m_s": {"a": {"300 K": [0.066, 0.65, 6.2, 47], "600 K": [0.061, 0.61, 5.8, 46], "900 K": [0.057, 0.57, 5.5, 45]}, "c": {"300 K": [0.067, 0.66, 6.2, 47], "600 K": [0.062, 0.62, 5.9, 46], "900 K": [0.058, 0.58, 5.6, 45]}}, "fermi_level_below_the_valence_band_top_eV": {"300 K": [-0.07, 0.0, 0.1, 0.41], "600 K": [-0.19, -0.07, 0.08, 0.41], "900 K": [-0.34, -0.16, 0.04, 0.39]}, "conductivity_mass_in_electron_masses": {"300 K": [0.43, 0.43, 0.46, 0.6], "600 K": [0.46, 0.46, 0.48, 0.61], "900 K": [0.49, 0.49, 0.51, 0.62]}, "seebeck_mass_in_electron_masses": {"300 K": [0.69, 0.69, 0.71, 0.94], "600 K": [0.72, 0.72, 0.74, 0.94], "900 K": [0.76, 0.76, 0.78, 0.95]}, "highest_power_factor_over_relaxation_time_1e10_W_per_m_K2_s": {"300 K": 5.6, "600 K": 16, "900 K": 31}, "doping_at_that_power_factor_per_cm3": {"300 K": 5e+19, "600 K": 2e+20, "900 K": 5e+20}, "seebeck_coefficient_at_that_power_factor_microvolt_per_K": {"300 K": 130, "600 K": 126, "900 K": 109}, "gap_of_these_bands_eV": 2.47}, "ground_state": {"method": "r²SCAN+rVV10", "program": "dft", "energy_above_hull_meV_per_atom": 6, "magnetic_order": "none"}, "notes_on_the_results": {"notes": ["The bands are r²SCAN's, corrected by a fit to HSE06's own levels at 73 k-points. Near the edges the fit misses a point that is left out of it by about 14 meV, on average.", "The bands have a gap of 2.47 eV, against a gap of 2.07 eV in r²SCAN with spin–orbit coupling.", "Within 0.3 eV of their top, the valence bands have maxima at Γ (one valley, shared by 2 bands). Near the conduction band's bottom the fit misses one of HSE06's own levels by 58 meV."]}, "run_times": {"this_property": ["r²SCAN single point, 2 runs (8 atoms): 6 s (75 k-points) and 9 s (200 k-points) on 4 vCPUs (AMD EPYC).", "r²SCAN single point with band energies, 5 runs (8 atoms, 75 k-points): from 5 s (bands at 6 k-points) to 15 s (bands at 50 k-points) on 4 vCPUs (AMD EPYC), summing to 42 s.", "r²SCAN+SOC single point with band energies, 5 runs (8 atoms, 75 k-points): from 9 s (bands at 12 k-points) to 27 s (bands at 102 k-points) on 16 vCPUs (AMD EPYC), summing to 85 s.", "r²SCAN+SOC single point with band energies, 2 runs (8 atoms, 75 k-points): 15 s (bands at 1 k-point) and 18 s (bands at 5 k-points) on 4 vCPUs (AMD EPYC).", "Gaussian-process model of a hybrid's correction to the bands, 4 runs: 2 s each on 4 vCPUs (AMD EPYC), summing to 8 s.", "HSE06+SOC single point with band energies, 3 runs (8 atoms, 16 k-points, light settings): from 2.2 min (bands at 20 k-points) to 3.2 min (bands at 28 k-points) on 16 vCPUs (AMD EPYC), summing to 8.1 min.", "BoltzTraP2, band interpolation and Boltzmann transport (8 atoms, 18 bands, 231 irreducible k-points): 11 s on 4 vCPUs (AMD EPYC).", "BoltzTraP2, band interpolation and search for valleys (8 atoms, 18 bands, 231 irreducible k-points): 10 s on 4 vCPUs (AMD EPYC).", "Together these used 2.7 vCPU-hours."]}}